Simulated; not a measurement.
{"formula": "RbSr2Nb3O10", "space_group": "P4/mmm", "property": "infrared spectrum", "method": {"name": "r²SCAN, from the harmonic vibrations at Γ and the Born charges", "program": "dft", "known_error": "In our tests of r²SCAN on 200 measured infrared and Raman lines of 41 crystals, half of the frequencies were within 1.6% and nine in ten within 7%, soft ones worst, but no intensity was compared with a measurement."}, "notes": ["By symmetry, the optical modes are 5A1g + B1g + 6Eg, seen in Raman spectra alone; 7A2u + 9Eu, seen in infrared spectra alone; and 2B2u, seen in neither.", "Only a few kinds of bond are examined in naming a mode's motion, so it may also stretch others.", "The lines are at their harmonic, transverse frequencies, and a negative one is imaginary. Stability away from Γ wasn't calculated. Intensities are areas, averaged over directions and for a mole of the formula as it's written. A relative one has the largest as 100, and is null where symmetry forbids the line. Brackets give the direction of the field that is absorbed. Only the main shares of the kinetic energy are given.", "The remaining notes are on the crystal's structure and ground state.", "The gap in r²SCAN is typically 20 to 30% too narrow, by our tests."], "structure": {"cell": {"a": 3.933, "c": 15.24}, "sites": [["Rb", "1a", 0, 0, 0], ["Sr", "2g", 0, 0, 0.3543], ["Nb", "1d", 0.5, 0.5, 0.5], ["Nb", "2h", 0.5, 0.5, 0.2135], ["O", "2e", 0, 0.5, 0.5], ["O", "2h", 0.5, 0.5, 0.098], ["O", "2h", 0.5, 0.5, 0.372], ["O", "4i", 0, 0.5, 0.2407]], "relaxed_in": "r²SCAN", "starting_structure": "a measured one from the Crystallography Open Database"}, "values": {"infrared_active_lines": 16, "strongest_line_cm-1": 180, "its_intensity_km_per_mol": 7155, "total_intensity_km_per_mol": 23690, "highest_polar_longitudinal_frequency_cm-1": 939, "lines": [{"frequency_cm-1": -36, "symmetry": "Eu (⊥ c)", "relative_intensity": 55, "raman_active": false, "kinetic_energy": "O 81%"}, {"frequency_cm-1": 38, "symmetry": "Eu (⊥ c)", "relative_intensity": 1, "raman_active": false, "kinetic_energy": "Rb 87%"}, {"frequency_cm-1": 54, "symmetry": "Eg", "relative_intensity": null, "raman_active": true, "kinetic_energy": "Nb 46%, Sr 35%, O 19%"}, {"frequency_cm-1": 56, "symmetry": "A2u (∥ c)", "relative_intensity": 2, "raman_active": false, "kinetic_energy": "Rb 83%"}, {"frequency_cm-1": 87, "symmetry": "Eu (⊥ c)", "relative_intensity": 1, "raman_active": false, "kinetic_energy": "Nb 83%, O 16%"}, {"frequency_cm-1": 98, "symmetry": "A1g", "relative_intensity": null, "raman_active": true, "kinetic_energy": "Nb 48%, Sr 27%, O 25%"}, {"frequency_cm-1": 119, "symmetry": "Eg", "relative_intensity": null, "raman_active": true, "kinetic_energy": "Sr 60%, Nb 31%"}, {"frequency_cm-1": 132, "symmetry": "Eu (⊥ c)", "relative_intensity": 9, "raman_active": false, "kinetic_energy": "Sr 54%, Nb 37%"}, {"frequency_cm-1": 150, "symmetry": "A2u (∥ c)", "relative_intensity": 0, "raman_active": false, "kinetic_energy": "Nb 64%, O 29%"}, {"frequency_cm-1": 167, "symmetry": "A2u (∥ c)", "relative_intensity": 1, "raman_active": false, "kinetic_energy": "Sr 67%, Nb 20%"}, {"frequency_cm-1": 176, "symmetry": "A1g", "relative_intensity": null, "raman_active": true, "kinetic_energy": "Sr 70%, Nb 25%"}, {"frequency_cm-1": 180, "symmetry": "Eu (⊥ c)", "relative_intensity": 100, "raman_active": false, "kinetic_energy": "O 79%, Nb 19%"}, {"frequency_cm-1": 198, "symmetry": "Eg", "relative_intensity": null, "raman_active": true, "kinetic_energy": "O 81%, Nb 17%"}, {"frequency_cm-1": 209, "symmetry": "Eg", "relative_intensity": null, "raman_active": true, "kinetic_energy": "O 93%"}, {"frequency_cm-1": 214, "symmetry": "Eu (⊥ c)", "relative_intensity": 0, "raman_active": false, "kinetic_energy": "O 92%"}, {"frequency_cm-1": 232, "symmetry": "Eu (⊥ c)", "relative_intensity": 3, "raman_active": false, "kinetic_energy": "O 97%"}, {"frequency_cm-1": 236, "symmetry": "B2u", "relative_intensity": null, "raman_active": false, "kinetic_energy": "O 100%"}, {"frequency_cm-1": 302, "symmetry": "B1g", "relative_intensity": null, "raman_active": true, "kinetic_energy": "O 100%"}, {"frequency_cm-1": 302, "symmetry": "Eg", "relative_intensity": null, "raman_active": true, "kinetic_energy": "O 100%"}, {"frequency_cm-1": 302, "symmetry": "B2u", "relative_intensity": null, "raman_active": false, "kinetic_energy": "O 100%"}, {"frequency_cm-1": 400, "symmetry": "A2u (∥ c)", "relative_intensity": 10, "raman_active": false, "kinetic_energy": "O 74%, Nb 25%"}, {"frequency_cm-1": 434, "symmetry": "A2u (∥ c)", "relative_intensity": 6, "raman_active": false, "kinetic_energy": "O 84%"}, {"frequency_cm-1": 464, "symmetry": "A1g", "relative_intensity": null, "raman_active": true, "kinetic_energy": "O 86%"}, {"frequency_cm-1": 535, "symmetry": "Eu (⊥ c)", "relative_intensity": 44, "raman_active": false, "kinetic_energy": "O 99%", "motion": "stretches Nb–O"}, {"frequency_cm-1": 537, "symmetry": "Eg", "relative_intensity": null, "raman_active": true, "kinetic_energy": "O 99%", "motion": "stretches Nb–O"}, {"frequency_cm-1": 611, "symmetry": "Eu (⊥ c)", "relative_intensity": 52, "raman_active": false, "kinetic_energy": "O 99%", "motion": "stretches Nb–O"}, {"frequency_cm-1": 636, "symmetry": "A2u (∥ c)", "relative_intensity": 35, "raman_active": false, "kinetic_energy": "O 83%, Nb 17%", "motion": "stretches Nb–O"}, {"frequency_cm-1": 724, "symmetry": "A1g", "relative_intensity": null, "raman_active": true, "kinetic_energy": "O 99%", "motion": "stretches Nb–O"}, {"frequency_cm-1": 899, "symmetry": "A2u (∥ c)", "relative_intensity": 11, "raman_active": false, "kinetic_energy": "O 85%", "motion": "stretches Nb–O"}, {"frequency_cm-1": 946, "symmetry": "A1g", "relative_intensity": null, "raman_active": true, "kinetic_energy": "O 85%, Nb 15%", "motion": "stretches Nb–O"}]}, "ground_state": {"method": "r²SCAN", "program": "dft", "energy_above_hull_meV_per_atom": 0, "magnetic_order": "none"}, "notes_on_the_results": {"notes": ["The Born charges, as means over directions and each element's atoms, are 1.45 for Rb, 2.38 for Sr, 6.82 for Nb and −2.67 for O. A line's dipole needn't follow from the mean Born charges, since their principal values run from 1.23 to 1.88 for Rb, from 5.12 to 8.37 for Nb and from −6.35 to −1.06 for O."]}, "run_times": {"this_property": ["r²SCAN DFPT Γ-point phonons, permittivity and Born charges with their ground state (16 atoms, 64 k-points, further k-points of its own for the field's response): 49 s on 16 vCPUs (AMD EPYC)."]}}